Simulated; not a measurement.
{"material": "bilayer TiOCl", "family": "bilayers of layered halides, oxides and other crystals", "design": {"layer": "TiOCl"}, "joint": "bilayer TiOCl", "method": "Two layers in vacuum, at 0 K, with their atoms and lattice relaxed in r²SCAN+rVV10 (PAW, 500 eV, and 700 eV for the lattice). They are also pressed up to 1.2 Å closer and relaxed again, and the lower minimum is kept. Stiffnesses are those between the layers' centres of mass, with each plane of atoms free to move as a whole, and that for shear is the mean of two directions. The parted layers keep the joint's lattice. Where a crystal has two unlike gaps that alternate, only one is calculated. Band gaps are found on a k-mesh, where any spin–orbit shift is r²SCAN's, and any shift to HSE06 is interpolated from a mesh that may be coarser. Energies and forces have no spin–orbit coupling or dipole correction. No other stacking, magnetic order or charge-density wave is sought.", "check_against_measurements": {"summary": "The gap was compared with those of 43 bulk crystals (Crystallography Open Database), 36 of them with halogens outermost. On the 40 that gave a value it was 0.02 Å too wide on average, and 0.11 Å off in a change between two of them, against 1.0 Å for predicting none. Only three had gaps under 2 Å, which came out about 0.16 Å too narrow, and without them the error is 0.09 Å against 0.46. All but one had at most 8 atoms in a layer's cell, as only half of the list does. The comparison leaves out hydroxides, which are unchecked, and five layers with pnictogens outermost that had been compared earlier, one of which was 1.1 Å wider than its bulk crystal. The stiffnesses were compared with 13 crystals' each, nearly all from a bulk crystal's elastic constants or vibrations, which needn't be a bilayer's. A change in the shear stiffness was off by a factor of 2.3, against 2.7 for predicting none, and one in the normal stiffness by a factor of 2.6, which is no better than predicting none. Without that same pnictogen the factors are 1.5 and 1.9. The work of separation is unchecked.", "properties": {"gap between the layers": {"bar": "met", "least_change_taken_as_resolved": "0.35 Å"}}, "failed": {"normal stiffness": "an error in a change of 0.96 in the logarithm, against a bar of 0.25 and 0.88 for predicting no change"}}, "start": "The layers began as they lie in a measured crystal, of space group 59 (the Crystallography Open Database's entry 1534961; Zhurnal Neorganicheskoi Khimii 35, 1945, 1990). Their gap began at 2.70 Å. Once relaxed, they were pressed 1.2 Å closer and relaxed again, which led to the same energy, within 0.002 J/m².", "spins": "The spins began parallel. In one layer as it began, they lower the cell's energy by 0.50 eV. The cell's moment is 4.00 μB.", "k_mesh": [16, 14], "values": {"normal_stiffness_GPa_per_nm": 41.1, "breathing_mode_per_cm": 30.2, "breathing_mode_share_of_rigid_motion": 1.0, "shear_stiffness_GPa_per_nm": 18.8, "shear_modes_per_cm": [18.2, 22.2], "gap_between_outermost_nuclei_angstrom": 2.636, "nearest_atoms": "Cl–Cl", "nearest_distance_angstrom": 3.67, "work_of_separation_J_per_m2": 0.224, "rigid_pull_angstrom_and_J_per_m2": [[-0.3615, 0.0409], [-0.1815, 0.0087], [-0.0015, 0.0], [0.1785, 0.006], [0.3585, 0.0203], [0.5385, 0.0387], [0.7185, 0.0584], [0.8985, 0.0775], [1.0785, 0.0952]], "one_layer_as_it_lies_in_the_joint": {"method": "HSE06 without spin–orbit coupling", "band_gap_eV": 2.05}, "bilayer": {"method": "HSE06 without spin–orbit coupling", "band_gap_eV": 2.03}}, "structure_before_relaxing": {"lattice_angstrom": [[3.361, 0.0, 0.0], [0.0, 3.786, 0.0], [0.0, 0.0, 29.16]], "symbols": ["Ti", "O", "Cl", "Ti", "O", "Cl", "Ti", "O", "Cl", "Ti", "O", "Cl"], "positions_angstrom": [[0.0, 0.0, 11.517], [0.0, 1.893, 11.003], [1.68, 0.0, 13.228], [1.68, 1.893, 9.598], [1.68, 0.0, 10.112], [0.0, 1.893, 7.887], [0.0, 0.0, 19.562], [0.0, 1.893, 19.048], [1.68, 0.0, 21.273], [1.68, 1.893, 17.643], [1.68, 0.0, 18.157], [0.0, 1.893, 15.932]], "layer": [0, 0, 0, 0, 0, 0, 1, 1, 1, 1, 1, 1]}, "structure": {"lattice_angstrom": [[3.4429, 0.0, 0.0], [0.0, 3.7661, 0.0], [0.0, 0.0, 29.16]], "symbols": ["Ti", "O", "Cl", "Ti", "O", "Cl", "Ti", "O", "Cl", "Ti", "O", "Cl"], "positions_angstrom": [[0.0, 0.0, 11.577], [0.0, 1.883, 11.06], [1.721, 0.0, 13.263], [1.721, 1.883, 9.713], [1.721, 0.0, 10.23], [0.0, 1.883, 8.024], [0.0, 0.0, 19.449], [0.0, 1.883, 18.931], [1.721, 0.0, 21.138], [1.721, 1.883, 17.584], [1.721, 0.0, 18.102], [0.0, 1.883, 15.899]], "layer": [0, 0, 0, 0, 0, 0, 1, 1, 1, 1, 1, 1]}, "run_times": ["r²SCAN+rVV10 single points (6 atoms): 15 s on 4 vCPUs (AMD EPYC).", "r²SCAN+rVV10 single points (6 atoms): 27 s on 16 vCPUs (Intel Xeon).", "r²SCAN+rVV10 relaxation of the lattice in the DFT code, 2 runs (12 atoms): 219 to 221 s each on 16 vCPUs (AMD EPYC, Intel Xeon).", "r²SCAN+rVV10 relaxation, 3 runs (6 to 12 atoms): 18 to 39 s each on 16 vCPUs (AMD EPYC).", "r²SCAN+rVV10 single points, 41 runs (12 atoms): 21 to 288 s each on 16 vCPUs (AMD EPYC, Intel Xeon).", "r²SCAN+rVV10 band edges, 4 runs (6 to 12 atoms): 24 to 81 s each on 16 vCPUs (AMD EPYC, Intel Xeon).", "HSE06 band edges, 2 runs (6 to 12 atoms): 176 to 618 s each on 16 vCPUs (AMD EPYC, Intel Xeon)."]}